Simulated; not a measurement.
{"formula": "K2La2IrO7", "space_group": "R-3c", "property": "electric field gradients and quadrupole couplings", "method": {"name": "r²SCAN", "program": "dft", "known_error": "These runs use the DFT code's usual PAW data, as the ground state did."}, "notes": ["The gradients are for atoms at rest. Vzz is the tensor's principal value of largest size. A coupling is the size of eQVzz/h, for the isotope's tabulated quadrupole moment Q (Stone, IAEA, INDC(NDS)-0833, 2021). A site's number counts its element's sites in the structure's order.", "Spin–orbit coupling is left out, which can move the gradients at and beside Ir. In our tests it moved some heavy elements' by next to nothing, and Bi's in Bi₂Se₃ by over half.", "The gradients are those of the magnetic state, whose order, uneven filling of the orbitals or slight distortion can give a site a gradient or an asymmetry that the structure's symmetry forbids. Where it makes a site's atoms differ, the largest is given. An NQR line leaves out the hyperfine field of that order, which would split it.", "The gradient at Ir depends on how its open d shell is filled, which spin–orbit coupling, left out here, can change. In our tests on four salts of Fe with nearly degenerate d orbitals, the splittings were mostly 1.6 to 3 times too large.", "The remaining notes are on the crystal's structure and ground state.", "With spin–orbit coupling a gap in r²SCAN is usually too narrow, so it needn't be nearer the real one than the gap without.", "The magnetic orders were compared without spin–orbit coupling, which is strong on Ir, and can change which is lowest.", "r²SCAN can choose the wrong magnetic order, or give one to a crystal that really has none."], "caution": "The crystal's structure or ground state is in some doubt; see the notes after the results.", "values": {"sites": {"K": {"Vzz_1e21_V_per_m2": -3.78, "asymmetry": 0.0, "isotope": "39K", "quadrupole_coupling_size_MHz": 5.51, "highest_NQR_line_MHz": 2.75}, "La": {"Vzz_1e21_V_per_m2": -14.6, "asymmetry": 0.03, "isotope": "139La", "quadrupole_coupling_size_MHz": 72.8, "highest_NQR_line_MHz": 15.6}, "Ir": {"Vzz_1e21_V_per_m2": 4.13, "asymmetry": 0.04, "Vzz_axis": "along c", "isotope": "191Ir", "quadrupole_coupling_size_MHz": 81.6, "highest_NQR_line_MHz": 40.8}, "O1": {"Vzz_1e21_V_per_m2": -3.84, "asymmetry": 0.01, "isotope": "17O", "quadrupole_coupling_size_MHz": 2.38, "highest_NQR_line_MHz": 0.713}, "O2": {"Vzz_1e21_V_per_m2": 6.48, "asymmetry": 0.05, "isotope": "17O", "quadrupole_coupling_size_MHz": 4.01, "highest_NQR_line_MHz": 1.2}}}, "structure": {"cell": {"a": 5.718, "c": 38.526}, "sites": [["K", "12c", 0, 0, 0.087], ["La", "12c", 0, 0, 0.1915], ["Ir", "6b", 0, 0, 0], ["O", "6a", 0, 0, 0.25], ["O", "36f", 0.0159, 0.4417, 0.1941]], "relaxed_in": "r²SCAN", "starting_structure": "a guess, made by putting other elements into another crystal's structure, and relaxing or resizing it with learned potentials"}, "ground_state": {"method": "r²SCAN", "program": "dft", "energy_above_hull_meV_per_atom": 0, "magnetic_order": "antiferromagnetic"}, "notes_on_the_results": {"notes": ["Among the atoms of Ir, Vzz lies along 2 different directions.", "By Löwdin's projections in the DFT code, Ir's d orbitals hold 6.56 electrons, and dxy + dx²−y² − (dxz + dyz)/2 − dz² is −0.06, with z along the axis of Vzz. These counts move charge from anions to cations, so they compare only between sites with like neighbours, and to about 0.03 electron. A positive imbalance makes Vzz more positive, but uneven p orbitals, which aren't counted, often outweigh it.", "The gradient at Ir is less sure than the known error says.", "The remaining notes are on the crystal's structure and ground state.", "The ground state's band edges weren't searched for again with spin–orbit coupling, so its gap with that may be too wide.", "Without a U, the gap in r²SCAN of a compound with moments on an open d shell can be several times too narrow."]}, "run_times": {"this_property": ["r²SCAN single point with electric field gradients (48 atoms, 72 k-points, spin-polarised): 2.0 min on 16 vCPUs (Intel Xeon).", "r²SCAN single point (48 atoms, 72 k-points, spin-polarised): 78 s on 16 vCPUs (AMD EPYC).", "Together these used 53 vCPU-minutes."]}}